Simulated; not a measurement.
{"material": "amorphous La₀.₉Mg₀.₁O₁.₄₅ on 4H-SiC", "family": "amorphous insulators on GaN and silicon carbide", "design": {"channel": "4H-SiC", "host": "La", "guest": "Mg", "share": 0.1, "nitrogen": 0}, "what": "one cell of amorphous La₀.₉Mg₀.₁O₁.₄₅", "formula": "La34Mg4O55", "method": "Quenched from the melt with the learned potential PET-MAD, which also gave the vibrations, and relaxed with its cell in r²SCAN (our DFT code). The gap with vibrations is from one snapshot, so its difference from the gap at rest is noisy. A gap is at Γ. It passes over one filled level for every 20 anions, and up to as many empty ones that are spread over fewer than ten atoms. The optical permittivity is from r²SCAN in VASP.", "check_against_measurements": {"summary": "Barriers for holes were compared with 18 photoemission values from three groups, mostly of simple oxides on GaN. A change of insulator within one group's values was 0.63 eV off, against 1.03 eV for predicting no change, but among the metal oxides alone it was hardly better than predicting no change. Barriers for electrons failed the same check (1.6 eV off, no better than no change), and oxynitrides, the interface's own dipole and the other properties are unchecked.", "properties": {"barrier for holes": {"bar": "missed, with an error in a change of 0.63 eV, where 0.5 was allowed and predicting no change gives 1.03", "least_change_taken_as_resolved": "0.65 eV"}}, "failed": {"barrier for electrons": "an error in a change of 1.63 eV, against a bar of 0.50 and 1.60 for predicting no change"}}, "known_limit": "Against 12 measured cases on GaN and SiC, ten of this method's conduction edges were within about 0.8 eV, as often high as low. MgO's was about 3 eV too low, and that of an oxide of Al and Ti 1.5 eV too high. So a change in the barrier for electrons between insulators was no better than predicting none.", "caveats": ["By our own rule, a cell is partly crystallised if its cations' strongest Bragg peak is over half a perfect crystal's. Glassy ones have 0.15 to 0.4 of it, and some lie between.", "The hybrid's gaps of these glasses can miss those of real films by about 2 eV either way. Silica's is 9.9 eV against a measured 8.9 (Afanas'ev and Stesmans, 2000), and MgO's barriers on GaN are 2.3 eV for holes and 0.1 for electrons, against a measured 1.2 and 2.8 (Supardan and colleagues, 2019)."], "quench_ps": 14.1, "partly_crystallised": true, "density_g_cm3": 5.955, "optical_permittivity_zz": 4.204, "gap_ev": {"r2scan": 3.889, "hse06": 4.884, "dielectric_dependent_pbe0": 5.51, "dielectric_dependent_pbe0_with_vibrations": 5.318}, "cations": {"La": {"anions_around": 6.294, "median_bond_angstrom": 2.459}, "Mg": {"anions_around": 4.0, "median_bond_angstrom": 1.967}}, "largest_force_left_ev_angstrom": 0.031, "structure_from_learned_potential": {"lattice_angstrom": [[11.627, 0.0, 0.0], [0.0, 11.627, 0.0], [0.0, 0.0, 11.627]], "sites_fractional": [["O", 0.6638, 0.4673, 0.6108], ["La", 0.9867, 0.6281, 0.6757], ["O", 0.708, 0.6329, 0.0458], ["La", 0.6363, 0.3147, 0.9512], ["O", 0.1161, 0.0973, 0.1087], ["O", 0.1013, 0.5221, 0.8141], ["O", 0.3133, 0.0115, 0.7824], ["La", 0.4195, 0.8227, 0.1972], ["La", 0.9995, 0.4714, 0.9998], ["La", 0.4421, 0.2131, 0.2101], ["O", 0.8138, 0.4322, 0.8953], ["O", 0.6202, 0.3445, 0.1454], ["Mg", 0.0239, 0.0047, 0.2147], ["La", 0.6136, 0.3437, 0.4445], ["O", 0.8211, 0.6988, 0.5685], ["O", 0.4705, 0.3148, 0.5745], ["O", 0.1601, 0.1726, 0.5765], ["La", 0.7751, 0.064, 0.6681], ["O", 0.4123, 0.8156, 0.4135], ["La", 0.2571, 0.0246, 0.9812], ["La", 0.7475, 0.8096, 0.1398], ["O", 0.6125, 0.165, 0.3269], ["O", 0.0904, 0.8965, 0.3288], ["O", 0.5586, 0.7017, 0.5888], ["O", 0.0365, 0.6713, 0.4738], ["La", 0.2275, 0.7196, 0.4577], ["O", 0.9541, 0.0031, 0.5661], ["O", 0.0909, 0.355, 0.3981], ["La", 0.1193, 0.9968, 0.6897], ["O", 0.2536, 0.6978, 0.2612], ["La", 0.9605, 0.5044, 0.3755], ["La", 0.1063, 0.3303, 0.7276], ["La", 0.2948, 0.3428, 0.4771], ["O", 0.3514, 0.5634, 0.5005], ["O", 0.777, 0.2253, 0.5437], ["O", 0.2691, 0.1996, 0.3366], ["Mg", 0.7576, 0.5896, 0.8942], ["La", 0.4098, 0.863, 0.6614], ["O", 0.6272, 0.8512, 0.2752], ["La", 0.9537, 0.1573, 0.9547], ["O", 0.5003, 0.4459, 0.8836], ["O", 0.9345, 0.3007, 0.1001], ["La", 0.8995, 0.8414, 0.4464], ["O", 0.6226, 0.6363, 0.8103], ["O", 0.9336, 0.8984, 0.1175], ["La", 0.7012, 0.789, 0.7116], ["O", 0.9602, 0.4281, 0.6024], ["O", 0.7288, 0.9255, 0.5291], ["O", 0.4261, 0.0467, 0.5399], ["La", 0.0623, 0.7298, 0.1937], ["O", 0.6478, 0.1998, 0.778], ["O", 0.0355, 0.679, 0.006], ["O", 0.4534, 0.1793, 0.9698], ["O", 0.7925, 0.9488, 0.8453], ["La", 0.6708, 0.5268, 0.2142], ["O", 0.0737, 0.509, 0.1966], ["La", 0.7823, 0.2186, 0.2162], ["O", 0.2921, 0.3305, 0.1287], ["O", 0.3822, 0.6918, 0.7833], ["O", 0.3044, 0.3296, 0.735], ["O", 0.4881, 0.6221, 0.172], ["La", 0.5744, 0.983, 0.4103], ["Mg", 0.6918, 0.6075, 0.5264], ["O", 0.0826, 0.7896, 0.7593], ["La", 0.1136, 0.274, 0.2081], ["O", 0.2762, 0.8382, 0.032], ["La", 0.6106, 0.0189, 0.9287], ["La", 0.4434, 0.1658, 0.7054], ["O", 0.8685, 0.6944, 0.2732], ["La", 0.2645, 0.0187, 0.4085], ["O", 0.1065, 0.3029, 0.9277], ["La", 0.321, 0.3614, 0.935], ["La", 0.7971, 0.3565, 0.7001], ["O", 0.6085, 0.5604, 0.3942], ["O", 0.2317, 0.887, 0.5684], ["La", 0.4794, 0.5258, 0.6884], ["O", 0.9557, 0.1342, 0.3009], ["O", 0.4336, 0.3751, 0.3324], ["O", 0.9378, 0.1998, 0.7512], ["O", 0.5643, 0.8506, 0.027], ["O", 0.5697, 0.9594, 0.7392], ["La", 0.9536, 0.8444, 0.9123], ["O", 0.3103, 0.552, 0.0075], ["O", 0.7444, 0.1422, 0.0275], ["O", 0.7976, 0.3965, 0.3252], ["La", 0.9769, 0.2011, 0.4868], ["La", 0.5011, 0.6535, 0.9645], ["La", 0.2119, 0.6889, 0.8906], ["O", 0.4044, 0.0134, 0.2549], ["Mg", 0.4842, 0.6622, 0.4411], ["O", 0.8565, 0.6944, 0.8142], ["O", 0.077, 0.0086, 0.8881], ["La", 0.3221, 0.5168, 0.2085]]}, "structure_after_r2scan": {"lattice_angstrom": [[11.479, -0.108, -0.062], [-0.108, 11.442, -0.052], [-0.062, -0.052, 12.102]], "sites_fractional": [["O", 0.664, 0.4673, 0.6139], ["La", 0.9918, 0.6306, 0.674], ["O", 0.711, 0.6194, 0.0471], ["La", 0.6433, 0.3139, 0.954], ["O", 0.1144, 0.0953, 0.1066], ["O", 0.0997, 0.5238, 0.8139], ["O", 0.312, 0.0159, 0.7775], ["La", 0.4232, 0.8286, 0.1956], ["La", 0.0045, 0.4698, 0.9958], ["La", 0.4412, 0.2151, 0.2152], ["O", 0.819, 0.4266, 0.8936], ["O", 0.6191, 0.3405, 0.1417], ["Mg", 0.0224, 0.0038, 0.2132], ["La", 0.6164, 0.3429, 0.449], ["O", 0.8219, 0.7005, 0.5742], ["O", 0.4634, 0.3195, 0.5707], ["O", 0.1609, 0.1813, 0.5751], ["La", 0.7747, 0.0629, 0.6692], ["O", 0.4168, 0.8148, 0.4142], ["La", 0.2589, 0.0315, 0.9761], ["La", 0.7482, 0.804, 0.1408], ["O", 0.6147, 0.1693, 0.3294], ["O", 0.0879, 0.8965, 0.3273], ["O", 0.5516, 0.6963, 0.5947], ["O", 0.0324, 0.6715, 0.4752], ["La", 0.2223, 0.7274, 0.4425], ["O", 0.9552, 0.0028, 0.5639], ["O", 0.0857, 0.3582, 0.3933], ["La", 0.118, 0.9977, 0.6907], ["O", 0.2551, 0.707, 0.2515], ["La", 0.9572, 0.5079, 0.3696], ["La", 0.1099, 0.3309, 0.7303], ["La", 0.2915, 0.3517, 0.4702], ["O", 0.3349, 0.5657, 0.4901], ["O", 0.7751, 0.2251, 0.5497], ["O", 0.2649, 0.2023, 0.3365], ["Mg", 0.7602, 0.5861, 0.8968], ["La", 0.4066, 0.8588, 0.6599], ["O", 0.633, 0.8624, 0.2715], ["La", 0.9523, 0.1563, 0.952], ["O", 0.5046, 0.444, 0.8892], ["O", 0.9328, 0.3008, 0.0979], ["La", 0.8965, 0.8407, 0.4482], ["O", 0.6233, 0.635, 0.8151], ["O", 0.9326, 0.8949, 0.1139], ["La", 0.7024, 0.7849, 0.7152], ["O", 0.9675, 0.4249, 0.6087], ["O", 0.7254, 0.9239, 0.5306], ["O", 0.4283, 0.046, 0.5428], ["La", 0.0593, 0.7297, 0.1887], ["O", 0.6476, 0.2031, 0.7792], ["O", 0.0379, 0.6788, 0.0059], ["O", 0.4496, 0.1706, 0.9713], ["O", 0.7961, 0.9497, 0.8418], ["La", 0.6615, 0.5246, 0.2194], ["O", 0.077, 0.5116, 0.1964], ["La", 0.7794, 0.216, 0.2116], ["O", 0.2906, 0.3275, 0.129], ["O", 0.3815, 0.6873, 0.784], ["O", 0.3125, 0.3363, 0.7461], ["O", 0.4884, 0.6257, 0.1692], ["La", 0.5748, 0.9824, 0.4126], ["Mg", 0.6883, 0.6088, 0.532], ["O", 0.0863, 0.7922, 0.7646], ["La", 0.1093, 0.2726, 0.2088], ["O", 0.2926, 0.8457, 0.0231], ["La", 0.6082, 0.015, 0.9242], ["La", 0.4413, 0.1699, 0.7008], ["O", 0.8694, 0.6875, 0.2733], ["La", 0.2639, 0.023, 0.4132], ["O", 0.1089, 0.3006, 0.9251], ["La", 0.325, 0.3557, 0.941], ["La", 0.7993, 0.3575, 0.7022], ["O", 0.6119, 0.5656, 0.3981], ["O", 0.2259, 0.8857, 0.5668], ["La", 0.4792, 0.5191, 0.6989], ["O", 0.9533, 0.1333, 0.2998], ["O", 0.4376, 0.3823, 0.3286], ["O", 0.9381, 0.1974, 0.7527], ["O", 0.5741, 0.8478, 0.0279], ["O", 0.5701, 0.9529, 0.74], ["La", 0.9543, 0.8427, 0.9123], ["O", 0.3073, 0.5504, 0.0085], ["O", 0.7417, 0.1376, 0.0251], ["O", 0.7931, 0.3909, 0.3257], ["La", 0.9752, 0.203, 0.4842], ["La", 0.5035, 0.6526, 0.9669], ["La", 0.215, 0.6908, 0.891], ["O", 0.4042, 0.0149, 0.2662], ["Mg", 0.4795, 0.6581, 0.4475], ["O", 0.8602, 0.6895, 0.8131], ["O", 0.0771, 0.0109, 0.8845], ["La", 0.3167, 0.5194, 0.2033]]}, "run_times": ["r²SCAN and HSE06 on the channel's crystal in our DFT code (8 atoms): 8 s on 16 vCPUs (Intel Xeon).", "melt, quench and vibrations of the glass with PET-MAD, 6 runs (93 atoms): 1,306 to 1,490 s each on 4 vCPUs (AMD EPYC, Intel Xeon).", "r²SCAN relaxation of the glass in our DFT code, 6 runs (93 atoms): 139 to 777 s each on 16 vCPUs (AMD EPYC).", "levels of the glass in our DFT code, once with HSE06 and twice with dielectric-dependent PBE0, 6 runs (93 atoms): 249 to 1,548 s each on 16 vCPUs (AMD EPYC, Intel Xeon).", "melt and quench of the insulator on the channel with PET-MAD, 10 runs (268 atoms): 1,002 to 2,963 s each on 16 vCPUs (AMD EPYC).", "r²SCAN relaxation of the stack in our DFT code, 10 runs (364 atoms): 215 to 631 s each on 16 vCPUs (AMD EPYC, Intel Xeon)."]}